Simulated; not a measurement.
{"formula": "AgCuS", "space_group": "Pnma", "property": "point defect", "of": {"defect": "Ag on Cu's site"}, "method": {"name": "HSE06 supercell at one k-point, with the atoms held where r²SCAN left them after a search in PBEsol, and corrected for its size", "program": "VASP 6.6.1, with our DFT code for the band gap and the permittivities, and pydefect 0.10.1 for the correction"}, "notes": ["An electron that might trap itself beside it wasn't sought. Only the nearest neighbours are listed, so longer bonds may be left out.", "The remaining notes are on the crystal's structure and ground state.", "A measured crystal that otherwise matches it is reported with a distortion to a lower symmetry, which the calculated one lacks.", "r²SCAN puts Cu's and Ag's filled d levels too high, so such a compound's gap is typically 0.6 to 1.1 eV too narrow, and can close."], "caution": "Some of these results are doubtful; see the notes after them.", "values": {"host_band_gap_eV": 1.22, "stable_charges": [0], "transition_levels": []}, "structure": {"cell": {"a": 8.156, "b": 3.98, "c": 6.577}, "sites": [["Ag", "4c", 0.0127, 0.25, 0.1787], ["Cu", "4c", 0.24, 0.25, 0.8015], ["S", "4c", 0.2268, 0.25, 0.4519]], "relaxed_in": "r²SCAN", "starting_structure": "a measured one from the Crystallography Open Database"}, "ground_state": {"method": "r²SCAN", "program": "our DFT code", "energy_above_hull_meV_per_atom": 17, "magnetic_order": "none"}, "notes_on_the_results": {"notes": ["Charges from +2 to −2 were calculated, in a supercell of 48 atoms whose images lie 10.3 Å apart. There, at one mean-value k-point, away from Γ, VASP relaxed 17 defect structures with PBEsol, and then, with r²SCAN, the best at each charge that the defect held. A relaxation stops, often at its first step in the second functional, once it is predicted to gain under 4 meV more in the first or 8 meV in the second, and that gain is counted. One that runs out of steps may have up to 50 meV left. The size correction (after Kumagai and Oba) uses a static permittivity of 12 to 22 by axis. Of two sites it is on the one that is lowest at a charge of 0, by 0.00 eV in PBEsol. Its other charges were started only there, and on another site its levels may differ.", "VASP then ran HSE06 on two of the defect's structures and on the perfect cell, with the atoms held. Those are the states that were stable in r²SCAN or might become so, with any other spin that lay lowest in PBEsol but that neither of the two could hold, and the hybrid hasn't tested any other charge. The valence-band top is the perfect cell's highest level, moved by r²SCAN's step from its k-point to the true top, and the gap of 1.2 eV is HSE06's by our DFT code.", "The defect is neutral at every Fermi level, with no level found in the gap. No positive state was found to be stable in the gap. No negative state was found to be stable in the gap (though the crossing (0/−2) lies only 0.37 eV inside the conduction band).", "Counting from the valence-band top, the study from r²SCAN's energies, in the same gap, has no level in the gap.", "At a charge of 0, it has 3 S at 2.45 to 2.53 Å and 2 Ag at 2.92 Å, where Cu had 3 S at 2.24 to 2.30 Å and 2 Ag at 2.87 Å.", "At a charge of −2 at least one starting structure didn't settle, or rearranged the whole cell, and is left out. Where Ag has a partly filled d or f shell, its levels are less sure, since its structures and spins come from semilocal functionals, and a hybrid too can misplace such a shell.", "The remaining notes are on the crystal's structure and ground state.", "The crystal's relaxation began in space group Pmc2_1 with 12 atoms in the primitive cell, and ended within 0.03 Å of the higher symmetry of space group Pnma."], "on_the_method": {"known_error": "This sort of defect wasn't checked systematically, but donors' levels deeper than 0.1 eV were 0.3 eV from measured ones on average, and anion vacancies' 0.5 eV."}}, "run_times": {"this_property": ["Our DFT code, r²SCAN single point, 2 runs (12 atoms): 11 s (54 k-points) and 27 s (200 k-points) on 4 vCPUs (AMD EPYC).", "Our DFT code, HSE06 single point with band energies (12 atoms, 72 k-points, bands at 2 k-points): 1.9 min on 16 vCPUs (AMD EPYC).", "Our DFT code, r²SCAN single point with band energies (12 atoms, 108 k-points, bands at 4 k-points): 17 s on 4 vCPUs (AMD EPYC).", "Our DFT code, r²SCAN DFPT Γ-point phonons, permittivity and Born charges with their ground state (12 atoms, 200 k-points, further k-points of its own for the field's response): 2.9 min on 16 vCPUs (AMD EPYC).", "pydefect, finite-size charge corrections, 15 runs: 2 to 3 s each on 4 vCPUs, summing to 33 s.", "Its runs, timed or not, include those on the perfect crystal, and the semilocal search for the defect's structures."]}}